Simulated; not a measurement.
{"formula": "CeFe4P12", "space_group": "Im-3", "property": "relaxed structure and ground state", "method": {"name": "PBE+U (U = 3.5 eV on Fe)", "program": "dft", "in_general": "The crystal is relaxed with density functional theory in a plane-wave PAW code, using PBE+U, with spin. That is PBE, a GGA functional, with Dudarev's U of 2.4 eV on V, 2.8 eV on Cr, 3.9 eV on Mn, 3.5 eV on Fe, 3.32 eV on Co, 6.2 eV on Ni, 4.38 eV on Mo and 6.2 eV on W. DFT starts from a learned potential's guess (PET-MAD or PET-OMat) where that lies near the starting structure, and from the starting structure too where the guess goes far. A few collinear magnetic orders are tried wherever a moment survives, and the relaxation keeps the starting symmetry unless such an order, or an order of the orbitals, lowers it. All this is at 0 K, for perfectly ordered crystals, without zero-point energy, spin–orbit coupling or long-range dispersion forces. Each U acts on the metal's d orbitals, made orthogonal to its neighbours' orbitals. The values are those that Wang et al. use (2021, Sci. Rep. 11, 15496), but we refitted V's, Cr's and Fe's to measured enthalpies, since theirs act on other orbitals and are too strong on these. With a U the d electrons can settle in several states. So where a magnetic ion's electrons have a choice of orbitals, or a magnet has little or no gap, the DFT code searches for the lowest state within the cell. Where its orbitals have less symmetry than the crystal, the atoms are free to follow."}, "values": {"volume_Å3_per_atom": 13.92, "density_g_per_cm3": 5.16, "band_gap_eV": 0.35, "least_direct_gap_eV": 0.41, "magnetic_order": "none"}, "structure": {"cell": {"a": 7.793}, "sites": [["Ce", "2a", 0, 0, 0], ["Fe", "8c", 0.25, 0.25, 0.25], ["P", "24g", 0, 0.15, 0.3519]], "relaxed_in": "PBE+U (U = 3.5 eV on Fe)", "starting_structure": "a calculated one from the Materials Project", "before_relaxation": {"space_group": "Im-3", "cell": {"a": 7.751}, "sites": [["Ce", "2a", 0, 0, 0], ["Fe", "8c", 0.25, 0.25, 0.25], ["P", "24g", 0, 0.1509, 0.3515]]}}, "notes_on_the_results": {"notes": ["Relaxed CeFe₄P₁₂: space group Im-3, 17 atoms in the primitive cell, 13.92 Å³ per atom, 5.16 g/cm³", "Neighbours: Ce has 12 P at 2.98 Å and 8 Fe at 3.37 Å [distorted CeP₁₂ icosahedron]. Fe has 6 P at 2.24 Å and 2 Ce at 3.37 Å [FeP₆ octahedron, angles 83 to 97°]. P has 2 Fe at 2.24 Å, 2 P at 2.31 and 2.34 Å and 1 Ce at 2.98 Å. The shortest Fe–Fe distance is 3.90 Å.", "Formation energy: not given, since in PBE+U it is measured from an energy of Fe fitted to oxides and halides, which may not hold here. In our tests in r²SCAN+U such fitted energies put FeS₂, MoS₂, VN, WC and NiAl 0.3 to 0.6 eV per atom above their measured enthalpies.", "Energy above competing phases: not given, for the same reason.", "PBE spreads the 4f electron of trivalent Ce into a band at the Fermi level, which can make an insulator a metal and shrink that electron's moment.", "Magnetism: no moments. No lower state came from starting with parallel or opposed spins.", "Occupations of the d shells' natural orbitals, out of 1 for each spin, with U = 3.5 eV on Fe: Fe, 0.87 × 2, 0.76, 0.54 × 2 in both spins.", "Band gap (PBE+U): 0.35 eV, indirect, from Γ to a point near k = (0.46, 0, 0.29). The least direct gap is 0.41 eV, at Γ. Here k is in the reciprocal axes of the conventional cell."], "on_the_method": {"caveats": ["Formation energy: not given, since in PBE+U it is measured from an energy of Fe fitted to oxides and halides, which may not hold here. In our tests in r²SCAN+U such fitted energies put FeS₂, MoS₂, VN, WC and NiAl 0.3 to 0.6 eV per atom above their measured enthalpies."]}}, "run_times": {"this_calculation": ["PBE+U single point, 17 runs: from 12 s (17 atoms, 4×4×4 k-mesh, light settings) to 3.3 min (17 atoms, 32 k-points, spin-polarised) on 4 vCPUs (Intel Xeon), summing to 24 min.", "PBE+U single point, 8 runs (spin-polarised, light settings): from 36 s (17 atoms, 5×5×5 k-mesh) to 2.0 min (34 atoms, 54 k-points) on 16 vCPUs, summing to 8.3 min.", "PBE+U relaxation (17 atoms, 5×5×5 k-mesh, 5 steps): 71 s on 4 vCPUs (Intel Xeon).", "PBE+U relaxation, 5 runs (17 atoms): from 20 s (72 k-points, 4 steps) to 19 min (6×6×6 k-mesh, spin-polarised, 7 steps) on 16 vCPUs, summing to 42 min.", "PBE+U search for the lowest filling of the orbitals (17 atoms, 2×2×2 k-mesh, spin-polarised, light settings): 9 s on 4 vCPUs (Intel Xeon).", "PBE+U relaxation, with its SCF unconverged, 2 runs (17 atoms, 6×6×6 k-mesh, spin-polarised): 67 s to 2.9 min each on 16 vCPUs.", "PBE+U single point with band energies, 2 runs (17 atoms, 6×6×6 k-mesh): 21 s (bands at 16 k-points) and 23 s (bands at 36 k-points) on 4 vCPUs (Intel Xeon).", "Together these used 16 vCPU-hours."]}}